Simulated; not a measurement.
{"material": "amorphous La₂Si₂O₇", "defect": "Nb in place of La", "method": "These results are calculated by density functional theory, in the hybrid HSE06 unless a key names another functional. The film is modelled by 6 periodic cells, with no surface, which were chosen from 8 for a low energy, a wide gap and few dangling bonds. First the learned potential PET-MAD-S 1.6 quenched them from the melt at about 70 K/ps, with springs to keep hot anions from pairing. r²SCAN then aged each by keeping whichever of over 100 local disturbances lowered it, and r²SCAN+rVV10 relaxed it to zero stress. Plain r²SCAN then relaxed its atoms once more. Each site is a random La atom of a cell. The film only relaxes about the defect, and isn't melted or annealed with it, so an impurity that was there during growth may be bonded otherwise. Our plane-wave PAW DFT code relaxed each charge at fixed volume and spin, first in r²SCAN (500 eV) from distorted starts and from the neighbouring charges' structures, and then in HSE06 (450 eV) from the best of those, at Γ. Spin–orbit coupling and zero-point motion are left out. Charged cells have Kumagai and Oba's correction, and vertical levels that of Gake et al., both in our own code, with the film's dielectric constants from perturbation theory in r²SCAN, at Γ in one to three of its cells.", "known_error": "In our tests, mostly on vacancies, H and main-group guests in oxides and nitrides, a site's thermodynamic level in HSE06 moved by 0.05 eV in VASP at the same structures (root mean square), by 0.2 in a cell four times as large, and by 0.2 with 60% more starts, which moved a mean of six sites by 0.1. Most hardly moved, and a few by 1 eV or more. Those starts moved HSE06's vertical levels by 0.4 eV, and formation energies in both HSE06 and r²SCAN by 0.2, apart from two sites in Si₃N₄. Where we compared them, HSE06's gaps of such cells lay from about 1.5 eV under measured ones (SiO₂ and AlN) to about 1 over (Nb₂O₅), so whether a level near an edge is in a real film's gap isn't settled.", "check_against_measurements": "In HSE06, eleven vertical levels in amorphous oxides were 0.9 eV from measured absorption, photoemission and detrapping energies (root mean square), which misses our bar of 0.6, though an absorption also has the attraction that these leave out. The error in a change was 1.2 eV, against 2.1 for predicting none. HSE06's thermodynamic levels in two silicate glasses failed against redox potentials in melts: under 80% of pairs were in order, and changes were worse than predicting none. A melt compensates each charge and these cells don't, and the errors follow the defect's charge, by about 1 eV for each unit.", "definitions": "A level is the Fermi level at which two relaxed charges are equal in energy, whatever barrier lies between them. A vertical level keeps the atoms of its first charge, and has no attraction between electron and hole. Each method's edges are its own highest filled and lowest empty levels of the same cell with nothing added. They can be tail states, and they and the film's own traps can lie on the miscoordinated atoms that a fast quench leaves. U is the level at which a charge gains an electron less that at which it loses one. It is given only at sites where every carrier is on or beside the defect, and the spin on the Nb changes in both steps with no bond between anions made or broken, so its mean needn't be the difference of the mean levels. A carrier counts as spread if under about half of it lies in a sphere of 15 atoms' volume. So small a cell can't hold a shallow, hydrogen-like state. A state with no unpaired electron is spin-restricted. Each method has its own state of each charge, which is the lowest that it found, except that one with a spread carrier has to be 0.7 eV lower to count, and one with a carrier trapped elsewhere 0.5 eV. Charges that weren't tried can be lower, as the film itself can trap further carriers. A bond is any contact within 0.45 Å of the covalent radii's sum that no third atom bridges at over 80°. Formation energies have the Fermi level at the method's own valence edge, and exchange atoms with bcc Nb and double hcp La. They leave out what the glass itself gained, where undoing the defect shows a gain. If the Nb held all the change, its formal valence would be the charge plus 3. An atom's spin or share is that in its Voronoi cell.", "charges_tried": ["+2", "+1", "0", "−1"], "site": "6 of 6", "place_angstrom": [4.55, 1.27, 8.06], "bonds_of_the_La_that_was_there_in_r2scan": "O at 2.33, O at 2.37, O at 2.47, O at 2.51, O at 2.51, O at 2.61, O at 2.71 Å", "the_host_cells_atoms_by_number_of_bonds_in_r2scan": {"La": {"6": 3, "7": 9, "8": 8}, "O": {"2": 5, "3": 45, "4": 20}, "Si": {"4": 20}}, "structure_before_relaxing_made_from_the_r2scan_host": {"lattice_angstrom": [[11.977, -0.311, 0.285], [-0.309, 11.547, -0.32], [0.277, -0.315, 11.584]], "positions_angstrom": {"La1": [6.48, 7.74, 9.42], "La2": [6.66, 2.02, 5.07], "La3": [6.73, 9.96, 1.28], "La4": [5.47, 8.17, 4.59], "La5": [9.79, 0.38, -0.18], "La6": [0.75, 9.2, 0.28], "La7": [9.28, 1.43, 8.03], "La8": [9.36, 7.27, 3.29], "La9": [0.95, -0.21, 9.03], "La10": [10.35, 4.17, 1.32], "La11": [0.18, 10.12, 3.99], "La12": [3.38, 5.8, 7.99], "La13": [1.19, 6.81, 2.99], "La14": [9.71, 8.81, 7.21], "La15": [10.14, 1.26, 3.69], "La16": [2.3, 3.26, 2.92], "La17": [10.43, 4.46, 5.61], "La18": [10.85, 5.68, 9.47], "La19": [4.13, 1.22, 0.53], "O20": [10.9, 0.72, 9.35], "O21": [4.3, 6.11, 5.93], "O22": [7.11, 6.42, 4.7], "O23": [6.88, 0.84, 7.22], "O24": [5.88, 3.31, 6.88], "O25": [1.76, 9.28, 9.64], "O26": [8.2, 0.31, 10.0], "O27": [4.76, 9.42, 2.6], "O28": [12.27, -0.19, 2.82], "O29": [6.24, 9.87, 10.7], "O30": [9.47, 3.77, 10.65], "O31": [1.03, 2.46, 6.84], "O32": [11.06, 7.54, 11.03], "O33": [10.6, 5.21, 3.43], "O34": [10.61, 9.65, 9.42], "O35": [6.36, 10.16, 8.28], "O36": [7.37, 7.7, 7.06], "O37": [9.0, 10.79, 2.36], "O38": [4.6, 4.47, 3.8], "O39": [3.07, 10.6, 7.9], "O40": [2.05, 1.42, 4.75], "O41": [12.03, 2.73, 4.66], "O42": [4.12, 8.09, 8.87], "O43": [1.0, 4.77, 1.53], "O44": [1.9, 1.77, 1.2], "O45": [6.54, 0.85, 1.4], "O46": [1.96, 8.95, 2.43], "O47": [4.11, 1.54, 3.18], "O48": [1.06, 5.03, 7.97], "O49": [8.48, 10.72, 6.93], "O50": [2.17, 5.01, 4.57], "O51": [11.52, 7.1, 7.72], "O52": [6.55, 3.22, 2.64], "O53": [7.26, 5.24, 10.86], "O54": [7.47, 9.0, 3.43], "O55": [11.27, 1.8, 1.48], "O56": [9.02, 2.71, 5.3], "O57": [3.42, 3.42, 8.47], "O58": [4.2, 3.59, 1.38], "O59": [4.5, 0.99, 5.71], "O60": [8.79, 9.69, -0.13], "O61": [8.8, 2.25, 1.72], "O62": [9.44, 6.7, 5.76], "O63": [9.03, 7.57, 9.39], "O64": [5.59, 0.6, 10.04], "O65": [7.43, 3.43, 8.99], "O66": [1.95, 6.67, 11.94], "O67": [12.51, -0.58, 11.76], "O68": [2.17, 8.09, 7.31], "O69": [0.2, 9.83, 6.65], "O70": [2.98, 1.52, 10.12], "O71": [0.68, 7.87, 5.06], "O72": [5.75, 5.52, 8.5], "O73": [10.85, 3.44, 7.93], "O74": [9.69, 9.52, 4.64], "O75": [3.6, 6.93, 3.56], "O76": [2.86, 10.77, 3.8], "O77": [0.92, 2.81, 9.33], "O78": [5.92, 5.64, 1.75], "O79": [5.99, 10.03, 5.71], "O80": [2.6, 4.29, 10.76], "O81": [3.07, 10.71, 0.98], "O82": [12.04, 4.78, 11.23], "O83": [7.89, 5.05, 6.98], "O84": [8.52, 6.01, 1.39], "O85": [11.41, 8.09, 2.69], "O86": [8.15, 0.09, 4.7], "O87": [11.52, 0.4, 5.7], "O88": [6.63, 7.78, 0.38], "O89": [7.19, 2.75, 11.6], "Si90": [0.62, 1.9, 5.38], "Si91": [2.9, 9.1, 8.48], "Si92": [7.22, 2.29, 1.43], "Si93": [6.64, 4.35, 7.83], "Si94": [7.87, 3.77, 10.53], "Si95": [0.68, 8.25, 6.63], "Si96": [6.78, -0.47, 9.98], "Si97": [7.84, 6.48, 6.12], "Si98": [3.25, 9.93, 2.38], "Si99": [8.46, 10.24, 3.81], "Si100": [5.3, 4.27, 2.32], "Si101": [7.05, 6.28, 0.76], "Si102": [0.5, 1.01, 1.19], "Si103": [1.53, 5.15, 11.66], "Si104": [9.93, 8.52, 10.4], "Si105": [0.46, 3.54, 7.94], "Si106": [3.66, 5.65, 4.53], "Si107": [6.85, 10.77, 6.81], "Si108": [3.55, 0.76, 4.46], "Si109": [2.51, 3.01, 9.75], "Nb110": [4.55, 1.27, 8.06]}}, "gap_in_hse06_ev": 5.77, "gap_in_r2scan_ev": 4.46, "levels": [{"charges": "+2/+1", "above_valence_edge_in_hse06_ev": 2.99, "below_conduction_edge_in_hse06_ev": 2.78, "above_valence_edge_in_r2scan_ev": 2.37}, {"charges": "+1/0", "above_valence_edge_in_hse06_ev": 3.91, "below_conduction_edge_in_hse06_ev": 1.86, "above_valence_edge_in_r2scan_ev": 3.1}, {"charges": "0/−1", "above_valence_edge_in_hse06_ev": 4.79, "below_conduction_edge_in_hse06_ev": 0.98, "above_valence_edge_in_r2scan_ev": 3.9}], "vertical_levels": [{"from_charge": "+2", "to_charge": "+1", "above_valence_edge_in_hse06_ev": 4.43, "below_conduction_edge_in_hse06_ev": 1.34}, {"from_charge": "+1", "to_charge": "+2", "above_valence_edge_in_hse06_ev": 1.38, "below_conduction_edge_in_hse06_ev": 4.39}, {"from_charge": "+1", "to_charge": "0", "above_valence_edge_in_hse06_ev": 5.28, "below_conduction_edge_in_hse06_ev": 0.49}, {"from_charge": "0", "to_charge": "+1", "above_valence_edge_in_hse06_ev": 2.31, "below_conduction_edge_in_hse06_ev": 3.46}, {"from_charge": "−1", "to_charge": "0", "above_valence_edge_in_hse06_ev": 3.38, "below_conduction_edge_in_hse06_ev": 2.38}], "u_by_charge_in_hse06_ev": {"+1": 0.92, "0": 0.88}, "states_in_hse06": [{"charge": "+2", "unpaired_electrons": 0, "lowest_of_the_charges_tried_at_fermi_levels": "below 2.99 eV", "formation_energy_in_r2scan_ev": -0.02, "correction_included_in_hse06_ev": 0.34, "bonds_of_the_added_Nb": "O at 1.90, O at 1.92, O at 1.96, O at 1.98, O at 2.02, O at 2.32 Å", "unpaired_electrons_tried_in_either_method": [0], "starts": {"HSE06": 1, "r²SCAN": 8}, "largest_force_ev_per_angstrom": 0.014, "relaxed_positions_of_atoms_that_moved_over_0.15_angstrom": {"La1": [6.59, 7.7, 9.52], "La3": [6.48, 9.95, 1.37], "La4": [5.52, 8.03, 4.71], "La5": [9.66, 0.26, 0.05], "La6": [0.73, 9.03, 0.24], "La7": [9.49, 1.45, 8.2], "La9": [0.78, -0.22, 9.12], "La12": [3.55, 5.84, 8.07], "La16": [2.27, 3.1, 3.05], "O20": [10.9, 0.78, 9.68], "O21": [4.17, 6.01, 5.95], "O23": [6.13, 0.66, 7.35], "O24": [6.16, 3.42, 6.75], "O27": [4.76, 9.31, 2.89], "O28": [12.07, -0.16, 2.95], "O29": [6.09, 9.95, 10.78], "O30": [9.5, 3.92, 10.7], "O31": [1.26, 3.08, 6.46], "O35": [6.44, 10.05, 8.38], "O37": [8.77, 10.83, 2.27], "O39": [3.5, 10.58, 8.16], "O40": [1.65, 1.12, 4.84], "O41": [11.87, 2.61, 4.54], "O43": [1.17, 4.66, 1.51], "O44": [1.91, 1.56, 1.31], "O47": [4.17, 1.66, 4.2], "O48": [1.3, 5.13, 8.2], "O49": [8.27, 10.98, 6.93], "O50": [2.09, 5.0, 4.42], "O56": [8.9, 2.84, 5.03], "O57": [3.87, 2.78, 8.55], "O58": [4.18, 3.32, 1.53], "O59": [3.52, 0.77, 6.62], "O60": [8.64, 9.56, -0.18], "O62": [9.54, 6.82, 5.7], "O64": [5.56, 0.59, 9.88], "O66": [2.02, 6.51, 11.78], "O67": [12.43, -0.73, 11.89], "O68": [2.24, 8.27, 7.33], "O70": [2.91, 1.14, 10.02], "O73": [11.03, 3.59, 7.93], "O74": [9.69, 9.77, 4.59], "O76": [2.87, 10.72, 4.07], "O77": [1.16, 2.61, 8.95], "O78": [5.76, 5.55, 1.65], "O79": [5.89, 9.94, 5.79], "O80": [2.66, 3.98, 10.66], "O81": [3.52, 10.88, 1.34], "O82": [12.13, 4.58, 11.2], "O83": [8.13, 5.15, 7.06], "O84": [8.38, 6.05, 1.47], "O86": [7.98, 0.12, 4.65], "O87": [11.27, 0.89, 6.47], "O88": [6.46, 7.78, 0.43], "Si90": [0.45, 2.04, 5.51], "Si91": [2.99, 9.07, 8.6], "Si93": [6.83, 4.4, 7.8], "Si98": [3.33, 9.96, 2.64], "Si103": [1.63, 4.95, 11.59], "Si105": [0.66, 3.71, 7.82], "Si107": [6.67, 10.74, 6.89], "Si108": [3.24, 0.68, 5.02], "Si109": [2.63, 2.7, 9.64], "Nb110": [4.42, 0.85, 8.29]}}, {"charge": "+1", "unpaired_electrons": 1, "carriers": "on or beside the defect", "lowest_of_the_charges_tried_at_fermi_levels": "above 2.99 eV and below 3.91 eV", "formation_energy_in_r2scan_ev": 2.35, "correction_included_in_hse06_ev": 0.04, "bonds_of_the_added_Nb": "O at 1.88, O at 1.97, O at 2.02, O at 2.07, O at 2.12 Å", "atoms_with_most_spin": [{"atom": "Nb110", "spin": 0.78}], "other_minima": [{"uncorrected_energy_over_this_in_hse06_ev": 0.18, "unpaired_electrons": 1}], "unpaired_electrons_tried_in_either_method": [1], "starts": {"HSE06": 2, "r²SCAN": 10}, "largest_force_ev_per_angstrom": 0.019, "relaxed_positions_of_atoms_that_moved_over_0.15_angstrom": {"La2": [6.79, 2.06, 4.92], "La3": [6.4, 10.07, 1.24], "La6": [0.56, 9.03, 0.32], "La7": [9.54, 1.32, 7.97], "La9": [1.09, -0.33, 9.17], "La10": [10.52, 4.07, 1.32], "La16": [2.4, 3.13, 3.01], "La19": [4.21, 1.18, 0.34], "O21": [4.25, 5.92, 6.0], "O23": [6.74, 0.85, 7.12], "O24": [5.92, 3.28, 7.04], "O25": [1.61, 8.92, 9.73], "O26": [8.18, 0.45, 9.93], "O27": [4.76, 9.26, 2.79], "O28": [12.1, -0.2, 2.94], "O29": [5.85, 10.49, 10.75], "O30": [9.52, 4.0, 10.77], "O31": [1.16, 2.94, 6.55], "O32": [10.81, 7.54, 11.15], "O37": [8.84, 10.85, 2.15], "O39": [2.92, 10.42, 8.19], "O40": [1.87, 1.22, 4.81], "O41": [12.02, 2.65, 4.46], "O42": [4.07, 7.93, 8.96], "O43": [1.15, 4.66, 1.54], "O44": [2.0, 1.5, 1.43], "O45": [6.51, 1.03, 1.53], "O46": [1.98, 9.19, 2.43], "O47": [4.4, 1.7, 4.2], "O48": [1.13, 5.14, 8.12], "O52": [6.66, 3.42, 2.64], "O56": [9.01, 2.79, 5.1], "O57": [3.68, 3.16, 8.59], "O58": [4.29, 3.34, 1.49], "O59": [3.79, 0.86, 6.6], "O60": [8.4, 9.66, -0.35], "O64": [5.59, 0.98, 9.55], "O65": [7.59, 3.56, 9.01], "O67": [12.55, -0.75, 11.88], "O70": [2.79, 1.39, 10.32], "O74": [9.7, 9.68, 4.44], "O75": [3.55, 7.0, 3.74], "O76": [3.04, 10.77, 4.09], "O77": [1.06, 2.73, 9.09], "O78": [5.67, 5.67, 1.58], "O81": [3.62, 10.96, 1.35], "O84": [8.22, 6.36, 1.44], "O87": [11.33, 0.71, 6.07], "O88": [6.24, 7.88, 0.21], "Si91": [2.79, 8.89, 8.6], "Si94": [7.94, 3.92, 10.58], "Si96": [6.71, -0.21, 9.83], "Si98": [3.36, 10.02, 2.61], "Si99": [8.4, 10.28, 3.63], "Si101": [6.81, 6.45, 0.7], "Si104": [9.74, 8.48, 10.37], "Si105": [0.55, 3.67, 7.86], "Si108": [3.44, 0.73, 5.01], "Si109": [2.56, 2.85, 9.74], "Nb110": [4.93, 1.7, 7.83]}}, {"charge": "0", "unpaired_electrons": 2, "carriers": "on or beside the defect", "lowest_of_the_charges_tried_at_fermi_levels": "above 3.91 eV and below 4.79 eV", "formation_energy_in_r2scan_ev": 5.45, "bonds_of_the_added_Nb": "O at 2.05, O at 2.05, O at 2.13, O at 2.14, O at 2.25 Å", "atoms_with_most_spin": [{"atom": "Nb110", "spin": 1.59}], "other_minima": [{"uncorrected_energy_over_this_in_hse06_ev": 0.13, "unpaired_electrons": 2}, {"uncorrected_energy_over_this_in_hse06_ev": 0.47, "unpaired_electrons": 0}], "unpaired_electrons_tried_in_either_method": [0, 2], "starts": {"HSE06": 3, "r²SCAN": 16}, "largest_force_ev_per_angstrom": 0.043, "relaxed_positions_of_atoms_that_moved_over_0.15_angstrom": {"La9": [1.12, -0.28, 9.09], "La19": [4.15, 1.16, 0.4], "O25": [1.71, 9.09, 9.72], "O29": [5.96, 10.23, 10.74], "O30": [9.52, 3.91, 10.71], "O31": [1.03, 2.65, 6.71], "O39": [2.94, 10.47, 8.02], "O44": [1.96, 1.64, 1.36], "O47": [4.39, 1.61, 3.63], "O57": [3.57, 3.26, 8.55], "O58": [4.29, 3.44, 1.41], "O59": [4.34, 1.02, 6.1], "O60": [8.62, 9.73, -0.26], "O64": [5.56, 0.83, 9.71], "O70": [2.85, 1.44, 10.28], "O76": [2.93, 10.82, 3.92], "O84": [8.41, 6.17, 1.4], "O88": [6.48, 7.84, 0.28], "Si91": [2.84, 8.96, 8.55], "Si96": [6.71, -0.31, 9.88], "Si108": [3.56, 0.8, 4.73], "Nb110": [4.9, 1.69, 7.97]}}, {"charge": "−1", "unpaired_electrons": 3, "carriers": "on or beside the defect", "lowest_of_the_charges_tried_at_fermi_levels": "above 4.79 eV", "formation_energy_in_r2scan_ev": 9.35, "correction_included_in_hse06_ev": 0.21, "bonds_of_the_added_Nb": "O at 2.12, O at 2.18, O at 2.19, O at 2.27, O at 2.42 Å", "atoms_with_most_spin": [{"atom": "Nb110", "spin": 2.24}, {"atom": "La9", "spin": 0.15, "from_the_added_atom_angstrom": 3.3, "bonds": "O at 2.47, O at 2.50, O at 2.53, O at 2.56, O at 2.58, O at 2.69, O at 2.83, O at 3.02 Å"}, {"atom": "O39", "spin": 0.12, "from_the_added_atom_angstrom": 2.2, "bonds": "Si at 1.60, Nb at 2.19, La at 2.69 Å"}], "other_minima": [{"uncorrected_energy_over_this_in_hse06_ev": 0.3, "unpaired_electrons": 1}], "unpaired_electrons_tried_in_either_method": [1, 3], "starts": {"HSE06": 2, "r²SCAN": 21}, "largest_force_ev_per_angstrom": 0.03, "relaxed_positions_of_atoms_that_moved_over_0.15_angstrom": {"La2": [6.43, 1.9, 5.2], "O24": [6.04, 3.49, 6.71], "O31": [0.97, 2.66, 6.71], "O39": [3.17, 10.42, 7.99], "O42": [4.11, 7.92, 8.96], "O47": [4.27, 1.61, 3.67], "O59": [4.2, 0.94, 6.15], "O64": [5.41, 0.54, 9.93], "O83": [8.04, 5.14, 7.03], "Si91": [2.91, 8.95, 8.56], "Si108": [3.47, 0.75, 4.75], "Nb110": [4.06, 0.99, 8.27]}}]}